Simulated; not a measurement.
{"formula": "CrTa2O5N", "space_group": "P1", "property": "electric field gradients and quadrupole couplings", "method": {"name": "r²SCAN+U (U = 1 eV on Cr)", "program": "dft", "known_error": "In our tests on 74 crystals, none a known magnet or with a U, 83 quadrupole couplings lay typically 10% from the measured ones, but small ones can be far off, and in four salts with nearly degenerate d orbitals Fe's Mössbauer splittings were mostly 1.6 to 3 times too large."}, "notes": ["The gradients are for atoms at rest. Vzz is the tensor's principal value of largest size. A coupling is the size of eQVzz/h, for the isotope's tabulated quadrupole moment Q (Stone, IAEA, INDC(NDS)-0833, 2021). A site's number counts its element's sites in the structure's order.", "Spin–orbit coupling is left out, which can move the gradients at and beside Ta. In our tests it moved some heavy elements' by next to nothing, and Bi's in Bi₂Se₃ by over half.", "The gradients are those of the magnetic state, whose order, uneven filling of the orbitals or slight distortion can give a site a gradient or an asymmetry that the structure's symmetry forbids. Where it makes a site's atoms differ, the largest is given. An NQR line leaves out the hyperfine field of that order, which would split it.", "The remaining notes are on the crystal's structure and ground state.", "In our tests on oxides, the gap in r²SCAN with a U missed measured ones by 0.5 eV on average, and was about as often too wide as too narrow.", "r²SCAN+U can choose the wrong magnetic order, or give one to a crystal that really has none."], "caution": "Some of these results are doubtful; see the notes after them.", "values": {"sites": {"Cr1": {"Vzz_1e21_V_per_m2": 2.61, "asymmetry": 0.17, "isotope": "53Cr", "quadrupole_coupling_size_MHz": 9.47, "highest_NQR_line_MHz": 4.76}, "Cr2": {"Vzz_1e21_V_per_m2": 1.32, "asymmetry": 0.28, "isotope": "53Cr", "quadrupole_coupling_size_MHz": 4.79, "highest_NQR_line_MHz": 2.43}, "Ta1": {"Vzz_1e21_V_per_m2": -13.1, "asymmetry": 0.2, "isotope": "181Ta", "quadrupole_coupling_size_MHz": 1006, "highest_NQR_line_MHz": 215}, "Ta2": {"Vzz_1e21_V_per_m2": -11.8, "asymmetry": 0.59, "isotope": "181Ta", "quadrupole_coupling_size_MHz": 908, "highest_NQR_line_MHz": 187}, "Ta3": {"Vzz_1e21_V_per_m2": 20.1, "asymmetry": 0.13, "isotope": "181Ta", "quadrupole_coupling_size_MHz": 1544, "highest_NQR_line_MHz": 330}, "Ta4": {"Vzz_1e21_V_per_m2": -18.3, "asymmetry": 0.03, "isotope": "181Ta", "quadrupole_coupling_size_MHz": 1400, "highest_NQR_line_MHz": 300}, "O1": {"Vzz_1e21_V_per_m2": 4.3, "asymmetry": 0.78, "isotope": "17O", "quadrupole_coupling_size_MHz": 2.66, "highest_NQR_line_MHz": 0.729}, "O2": {"Vzz_1e21_V_per_m2": -3.84, "asymmetry": 0.92, "isotope": "17O", "quadrupole_coupling_size_MHz": 2.38, "highest_NQR_line_MHz": 0.636}, "O3": {"Vzz_1e21_V_per_m2": -3.87, "asymmetry": 0.83, "isotope": "17O", "quadrupole_coupling_size_MHz": 2.4, "highest_NQR_line_MHz": 0.652}, "O4": {"Vzz_1e21_V_per_m2": -4.29, "asymmetry": 0.68, "isotope": "17O", "quadrupole_coupling_size_MHz": 2.66, "highest_NQR_line_MHz": 0.742}, "O5": {"Vzz_1e21_V_per_m2": -3.61, "asymmetry": 0.74, "isotope": "17O", "quadrupole_coupling_size_MHz": 2.23, "highest_NQR_line_MHz": 0.617}, "O6": {"Vzz_1e21_V_per_m2": -3.79, "asymmetry": 1.0, "isotope": "17O", "quadrupole_coupling_size_MHz": 2.35, "highest_NQR_line_MHz": 0.621}, "O7": {"Vzz_1e21_V_per_m2": -4.17, "asymmetry": 0.94, "isotope": "17O", "quadrupole_coupling_size_MHz": 2.58, "highest_NQR_line_MHz": 0.689}, "O8": {"Vzz_1e21_V_per_m2": 4.52, "asymmetry": 0.61, "isotope": "17O", "quadrupole_coupling_size_MHz": 2.8, "highest_NQR_line_MHz": 0.79}, "O9": {"Vzz_1e21_V_per_m2": -3.54, "asymmetry": 0.93, "isotope": "17O", "quadrupole_coupling_size_MHz": 2.19, "highest_NQR_line_MHz": 0.587}, "O10": {"Vzz_1e21_V_per_m2": 3.71, "asymmetry": 0.84, "isotope": "17O", "quadrupole_coupling_size_MHz": 2.3, "highest_NQR_line_MHz": 0.624}, "N1": {"Vzz_1e21_V_per_m2": -3.0, "asymmetry": 0.41, "Vzz_axis": "at 12° to its shortest bond (to Ta)", "isotope": "14N", "quadrupole_coupling_size_MHz": 1.48, "highest_NQR_line_MHz": 1.27}, "N2": {"Vzz_1e21_V_per_m2": -2.71, "asymmetry": 0.11, "Vzz_axis": "at 36° to its shortest bond (to Ta)", "isotope": "14N", "quadrupole_coupling_size_MHz": 1.34, "highest_NQR_line_MHz": 1.04}}}, "structure": {"cell": {"a": 4.701, "b": 4.701, "c": 9.16, "alpha": 89.79, "beta": 89.93, "gamma": 89.72}, "sites": [["Cr", "1a", 0, 0, 0], ["Cr", "1a", 0.4988, 0.5019, 0.499], ["Ta", "1a", 0.0003, 0.99, 0.337], ["Ta", "1a", 0.0157, 0.0013, 0.6788], ["Ta", "1a", 0.504, 0.4741, 0.8358], ["Ta", "1a", 0.5088, 0.4871, 0.1606], ["O", "1a", 0.1923, 0.1965, 0.4982], ["O", "1a", 0.1949, 0.1954, 0.172], ["O", "1a", 0.2998, 0.6983, 0.335], ["O", "1a", 0.3068, 0.7001, 0.6635], ["O", "1a", 0.3089, 0.6955, 0.0016], ["O", "1a", 0.6945, 0.3039, 0.3333], ["O", "1a", 0.6986, 0.3063, 0.6637], ["O", "1a", 0.7991, 0.8036, 0.4955], ["O", "1a", 0.802, 0.8029, 0.1735], ["O", "1a", 0.8043, 0.8049, 0.8299], ["N", "1a", 0.1966, 0.198, 0.833], ["N", "1a", 0.6996, 0.3025, 0.0027]], "relaxed_in": "r²SCAN+U (U = 1 eV on Cr)", "starting_structure": "a calculated one from the Alexandria database"}, "ground_state": {"method": "r²SCAN+U", "program": "dft", "energy_above_hull_meV_per_atom": 45, "magnetic_order": "antiferromagnetic"}, "notes_on_the_results": {"notes": ["By Löwdin's projections, N1's p orbital along the axis of Vzz holds 1.45 electrons, and the two across it 1.38 each on average; N2's p orbital along the axis of Vzz holds 1.46 electrons, and the two across it 1.36 each on average. These counts move charge from anions to cations, so they compare only between sites with like neighbours, and to about 0.03 electron. In our tests an imbalance of under 0.2 electron followed the gradient poorly.", "Where the asymmetry is near 1, Vzz's sign and axis say little."]}, "run_times": {"this_property": ["r²SCAN+U single point with electric field gradients (36 atoms, 96 k-points, spin-polarised): 72 s on 16 vCPUs (AMD EPYC).", "r²SCAN+U single point (36 atoms, 96 k-points, spin-polarised): 93 s on 16 vCPUs (AMD EPYC).", "Together these used 44 vCPU-minutes."]}}